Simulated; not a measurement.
{"formula": "BP", "space_group": "F-43m", "property": "core-level shift in X-ray photoemission", "of": {"line": "P 2p", "reference": "CoP, in space group 62"}, "method": {"name": "r²SCAN without spin–orbit coupling, with a core electron taken out of one atom in a supercell of 54 atoms, and the valence electrons relaxed (ΔSCF). Our own script subtracts the reference crystal's result", "program": "VASP 6.6.1, with our DFT code and pydefect 0.10.1 for a charged supercell's images", "known_error": "In our tests on 31 lines of mostly covalent crystals with a gap and no oxygen or halogen, it missed the measured shifts by 0.3 eV on average, usually too high, and by about 0.9 in diamond, AlN and ZnS, while in ionic oxides most shifts were about 1 eV too high."}, "notes": ["The hole leaves the supercell charged. The screening part includes a correction of +0.28 eV for its periodic images, with the electrons' permittivity of 8.7 that our DFT code gives in r²SCAN.", "Counted from the valence band's top, as the known error's measurements of such crystals are too, a shift tells as much of that top as of the atom's charge. Counted from the Fermi level, as most spectra are, the line would lie higher by up to that top's real distance from the conduction band. The top is r²SCAN's, whose error differs between kinds of state, so a small shift between two crystals with unlike tops may be the functional's.", "A positive shift is a higher binding energy than the reference's. The initial-state part is from the level's depth in the ground state, and the screening part is positive where the hole is screened less well than in the reference. Satellites, vibrations and surfaces are left out.", "The level's depth is from the crystal's own cell, and the screening part from two runs of the supercell with the same settings, with the hole and without. There the hole's atom is a species of its own, and the others may have softer PAW files.", "The reference was calculated at its measured structure.", "The remaining notes are on the crystal's structure and ground state.", "The gap in r²SCAN is typically 20 to 30% too narrow, by our tests."], "values": {"binding_energy_from_the_valence_band_top_eV": 129.2, "binding_energy_shift_eV": -0.3, "initial_state_part_eV": -1.28, "screening_part_eV": 0.98, "counted_from": "the valence band's top", "reference_counted_from": "the Fermi level"}, "structure": {"cell": {"a": 4.537}, "sites": [["B", "4a", 0, 0, 0], ["P", "4c", 0.25, 0.25, 0.25]], "relaxed_in": "r²SCAN", "starting_structure": "a measured one from the Crystallography Open Database"}, "ground_state": {"method": "r²SCAN", "program": "our DFT code", "energy_above_hull_meV_per_atom": 0, "magnetic_order": "none"}, "run_times": {"this_property": ["Our DFT code, r²SCAN DFPT permittivity and Born charges with their ground state (2 atoms, 9×9×9 k-mesh, 9×9×9 k-mesh for the density and further k-points of its own for the field's response): 5 s on 4 vCPUs (AMD EPYC).", "pydefect, image-charge correction: 2 s on 4 vCPUs (AMD EPYC).", "Its runs, timed or not, include those on its reference."]}}